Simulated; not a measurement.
{"film": "RuAl", "face": "RuAl(100)", "precursor": "Ru(tmm)(CO)3", "co_reactants": ["Al(C2H5)3"], "abbreviations": {"tmm": "trimethylenemethane, C4H6"}, "about": "A calculated cycle of thermal atomic layer deposition (ALD), in growth on one face of the film itself, so it says nothing of nucleation on another material. Its values are calculated, and use a measurement only where they say so. The precursor and the process may never have been tried, and volatility wasn't calculated. * marks an adsorbed species, (g) a gas and (s) a solid. Formulas show which atoms are joined, and no multiple bonds.", "caveat": "In rev-vdW-DF2's tests of this slab with Cl, CO and an adatom, a finer k-mesh than the energies' moved an energy of adsorption by up to 0.02 eV (0.9%), a wider cell (where the site was the same) by 0.02 eV (0.9%), and more held layers by 0.02 eV (1.2%), where the percentages are of those energies' mean size.", "series": ["Thermal ALD on RuAl(100) with Al(C2H5)3, in which the metal's precursor changes", "Thermal ALD on RuAl(100) from Ru(tmm)(CO)3, in which the co-reactant changes", "Thermal ALD from Ru(tmm)(CO)3 and Al(C2H5)3, in which the film or its face changes"], "conditions": "Ru(tmm)(CO)3 at 10 Pa for 2 s, then Al(C2H5)3 at 100 Pa for 10 s, each followed by 5 s in vacuum. Single Al(C2H5)3 units are in equilibrium with larger molecules, which are taken to land as such units with no barrier.", "method": {"slab": "The slab was cut from the crystal at rev-vdW-DF2's lattice (a = 2.993 Å), and is 8.8 Å thick, with its lowest 57% of atoms held and Al outermost. In rev-vdW-DF2 it had the lowest surface energy of 8 endings of 5 low-index faces that aren't polar, each in its smallest cell, at chemical potentials midway between those of the film's equilibria with its two neighbouring solids.", "dft": "Plane-wave PAW DFT in our DFT code. Each adsorbed fragment and each step was calculated alone on a slab about 11 to 14 Å wide. Learned potentials proposed poses and paths, and rev-vdW-DF2 gave the structures and the adsorbates' harmonic vibrations. r²SCAN+rVV10, optB88-vdW and RPBE are single points on those. optB88-vdW is close kin to rev-vdW-DF2, so their agreement shows little. RPBE has no dispersion, and can leave a molecule unbound on those structures, which acts as a false barrier to its landing, so its kinetics means little for bulky precursors.", "network": "The steps were listed by rule: the loss of each ligand, the scissions of small fragments, chosen transfers of H and of ligands, and the ways to volatile products. A step outside that list may be faster. A metal complex or silane that any of our cycles doses is taken only in the pose in which it lands, even where a step makes it on the face. Some have a form that is lower by 0.2 to about 2 eV, so such a step can be far too slow. A larger ligand breaks down only by the one or two routes that a rough search with the learned potential PET-MAD found easiest, and takes H in one order. That choice matters: for one Ru precursor, adding other cycles' carbon fragments cut the growth 7 to 600 times, and the precursor's own deposition thousands of times. The co-reactant by itself runs on all this cycle's steps, which depend on the precursor's ligands, so its own deposit, and whether growth counts as self-limited, can differ greatly between cycles on one face.", "rates": "Harmonic transition-state theory, on the adsorbates' own modes less a saddle's lowest, with those under 50 cm⁻¹ raised to that, and ideal gases with their full entropy. There's no tunnelling, and equivalent paths count once. Diffusion and a molecule's landing in its adsorbed state are assumed to have no barrier. An atom joins or leaves a solid, with no barrier, as a bare adatom. On a flat face a lone one usually lies well above the solid, so the last ligand may leave more easily at a real step or island. A metal atom can also do so with one of the face's O, as at a kink, and in a further run with one halogen. Either can give etching, which may or may not be real. Where DFT's layers of a compound film's own elements, or of Al or Zn, gather into islands, atoms also pass straight between those and the solids, which can speed etching as well as growth, though a step's values are a lone adatom's. Other atoms first have to leave theirs.", "simulation": "Our own mean-field rate equations, with 15 sites a nm² and nothing fitted to measurements, ran from the clean face for up to 100 cycles. Residues can go on building up for thousands, so even a growth that isn't marked as still changing may later fall, or stop. By-products never return, one with a metal, Si or B but no C or H leaves no faster than its vapour pressure in that functional allows (where it isn't also a reactant, and the calculated solids and 100 Pa of O2 can make it up; RPBE's is often many powers of ten above the others', and can give false etching), and the face keeps its structure. In a cycle, residues stay on top and block the face, and a solid that their chemical potentials favour is only noted. The precursor was also run by itself, on the steps that all its cycles on this face share, and once more with its metal's carbides, nitrides, oxides and phosphides free to grow and one atomic layer of the film within reach. Any carbon of its own can also become graphite, with no barrier, in a third such run, and in no other. In those three its own O, and its N except on a nitride, are crowded as its other fragments are. No other solid has a surface of its own, so the model can miss the growth of an oxide that ends a real window. The cycles ended sooner only where they repeated exactly, or were very slow to integrate. Any others are marked as still changing if their deposit varied by over 5% plus 0.005 atoms a nm² in the last 30, unless they swing. A swing's mean can depend on the time steps. The metal and each calculated compound of the film's two elements can grow, with no barrier to nucleation or to mixing, though a bare metal atom reaches a compound only through its pure solid, and one atomic layer of the earlier film can react in each cycle, or in the whole of a reactant's run by itself. Many windows rest on that depth. Bare foreign adatoms that are under 1e-20 a site name no solid, unless the face also holds islands of them, or bare carbon chains.", "crowding": "A fragment's binding weakens as in DFT's layers of it, or of one with the same two or more atoms other than H, and steeply beyond the densest, which a small cell can make too sharp for a large ligand. Any other, and NH3, is raised by the layer's spreading pressure times its van der Waals footprint, and if it's volatile by at most its binding. Any attraction in DFT's layers is left out, unless single atoms gather into islands. A gas with a calculated vapour pressure counts as volatile above 1e-4 Pa, a sharp switch that can itself start or stop the growth. Only this cycle's own layers lend their curves, so another cycle on this face may crowd the same fragment differently. A molecule that may lie on top of the layer takes almost no room, so one that evaporates slowly can pile up past a layer. A metal complex's saddle is raised as its reactants are, and any other by the mean of its two sides. There are no hydrogen bonds between unlike species, so NH3 and H2O are hindered too much. In 5678 of our rev-vdW-DF2 calculations of a fragment or a saddle in a layer of another, made after this rule was chosen, the mean rise was 0.52 eV, and 0.80 eV by this rule, whose mean error was 0.50 eV (77% of the rises' mean size). 40% of those layers were of O, CO, Cl or F, and 75% on pure metals. A full layer can jam, since a step's products need their whole size in it, which can give a false lack of growth. Growth can be very sensitive to those sizes: making one residue 7% smaller cut one cycle's a hundredfold, and giving fragments that differ only in H their own sizes, in place of one, moved some onsets by over 200 K, in several functionals alike. The model also assumes that H crowds only H, that bare metal atoms crowd only each other, that a co-reactant's own O, N, halogen, Si, B, Al or Zn species crowd only each other (but for O beside a halide or oxide precursor), and that all the rest crowd each other. In DFT's layers those groups do crowd each other. The assumption stands in for a real layer's defects and for reactions on top of it, so the groups' amounts can add up to more than a real face holds. One further run has a single group. Where a layer was calculated in two cells, and its lone fragment binds more strongly in the wider one than in the narrower, that gain is left out, as is any smaller repulsion."}, "checks_against_measurements": ["This model missed our pass mark against published processes (70% of each outcome right, and temperatures within 50 K, better than guessing their median and 75% in order). So did an earlier version, whose cases guided its changes. It ran at its own doses, on flat faces, and is fitted to no case, but wasn't built blind to any. Growth counted, self-limited or not, at any temperature that the paper tried, unless one foreign solid stayed favoured. The figures are rev-vdW-DF2's. Its new cases are too few for a pass. Of 6 processes that grew the metal, it grew it in 3, but all of those are just old cases with one more dose. In 6 that grew an oxide or a nitride, it grew no metal, but nothing else either. For 7 precursors, its temperatures of decomposition were a mean 219 K from the published ones (42% of the absolute temperature; +162 K with its sign), or 120 K (23%; +40 K) if their carbon can become graphite, against 85 K for guessing their median. Many of the published ones are only upper bounds, and one is disputed. On the old cases, which are no test of the changes, it grew the metal in 19 of the 24 that did (RPBE in 4, and rev-vdW-DF2 in 2 if every adsorbate crowds every other), and wrongly in 3 of the 11 that didn't. It was off by 78 K (16%; +58 K) in 18 lowest reported temperatures of growth, against 47 K for guessing, and by 267 K (50%; +255 K) in 8 of decomposition, or 126 K (24%; +37 K) with graphite, against 86 K. Temperatures outside 50 to 650 °C count as those ends, and without graphite 9 of the 15 precursors didn't decompose below 650 °C. Most of the processes that grew the metal burn the ligands of Ru, Rh or Ir, and none confirms the model's growth from a chloride, or of a silicide or an aluminide.", "Against the tabulated enthalpies of 26 whole reactions of 12 precursors (halides, carbonyls and RuO₄), for each molecule of precursor, the mean absolute error was 1.57 eV (47% of the mean size) in rev-vdW-DF2, 1.59 (47%) in r²SCAN+rVV10, 1.94 (57%) in optB88-vdW and 1.76 (52%) in RPBE. Every one was too far uphill in every method, so the methods' spread doesn't show this error. VASP repeated three of them in all but RPBE, and was a further 0.05 to 0.36 eV uphill (2% to 13% of the error). In rev-vdW-DF2, 93 differences between them of over 0.3 eV (5.1 on average) were 15% off, and 95% had the right sign. So rev-vdW-DF2 missed our pass mark (0.5 eV and 15%). For 3 that burn two precursors' ligands, the mean absolute error was 5.53 eV (8.9% of the mean size) in rev-vdW-DF2, 4.46 (7.1%) in r²SCAN+rVV10, 5.67 (9.1%) in optB88-vdW and 4.88 (7.8%) in RPBE. So rev-vdW-DF2 missed our pass mark (the same).", "Against 15 barriers of small molecules on Ru, Rh, Ir and NiAl, derived from measurements (three are those of functionals that match molecular beams, one of them RPBE), the mean absolute error was 0.41 eV (46% of the mean size) in rev-vdW-DF2, 0.50 (55%) in r²SCAN+rVV10, 0.35 (39%) in optB88-vdW and 0.16 (18%) in RPBE. On average rev-vdW-DF2 put the 7 from the gas 0.56 eV (77%) too low, the 5 splittings on the surface 0.29 eV (31%) too low and the 3 recombinations 0.28 eV (22%) too high. In rev-vdW-DF2, 29 differences between them of over 0.2 eV (0.87 on average) were 58% off, and 86% had the right sign. So rev-vdW-DF2 missed our pass mark (0.2 eV and 25%, with differences under 50% off and 85% right in sign). RPBE met it. Trends between faces are barely tested. No measured case had a halogen, a precursor or a large ligand, or was on Mo or a silicide.", "Against 9 binding energies of H, O and small molecules on Ru, Rh and Ir, derived from measurements, the mean absolute error was 0.33 eV (29% of the mean size) in rev-vdW-DF2, 0.49 (43%) in r²SCAN+rVV10, 0.33 (29%) in optB88-vdW and 0.29 (25%) in RPBE. In rev-vdW-DF2, all of them were too strong. RPBE's error is mostly that of NH₃ and two alkanes, which it binds too weakly or not at all. In rev-vdW-DF2, 7 differences between them of over 0.2 eV (0.61 on average) were 25% off, and 100% had the right sign. So rev-vdW-DF2 missed our pass mark (0.2 eV and 25%, with differences under 50% off and 85% right in sign). Trends between faces are barely tested. No measured case had a halogen, a precursor or a large ligand, or was on Mo or a compound."], "this_network": {"fragments": 61, "steps": {"with a saddle": 86, "with no saddle on their lowest proposed path": 1}, "layers": 14}, "how_steps_are_given": "Each functional's list is the reaction energy and the barrier (electronic, in eV), and log10 of the rate constant per second at 200, 300 and 400 °C. All are for the bare face, and count from reactants that lie apart, so crowding changes them. A rate is the constant times each reactant's coverage, and a landing's is for one site at its dose's pressure. The bonds and the prefactor are rev-vdW-DF2's, and the prefactor goes with the electronic barrier at 300 °C. The lists of fastest steps rank only scissions, chosen transfers and desorption, and not additions or most other reverse steps, which may be faster.", "cycle": {"simulation": "rev-vdW-DF2's at 375 °C", "outcome": "unlimited growth, off the film's composition, with solid C favoured; the co-reactant by itself, from the clean face, goes on depositing its own metal", "its last cycle's balance for each Ru atom, to two figures, without traces but with side reactions, which an endless supply of gas can make huge": "Ru(tmm)(CO)3(g) + 120000 Al(C2H5)3(g) → 0.11 Ru4Al13(s) + 0.56 RuAl6(s) + 120000 Al(s) + 0.99 CH3C(CH2)CH3(g) + 360000 C2H4(g) + 2700 C2H6(g) + 3 CO(g) + 180000 H2(g)", "route": "One closed route along that cycle's net flows, for one unit of RuAl6. Others run beside it, so its net reaction needn't be the balance.", "net": {"reaction": "Ru(tmm)(CO)3(g) + 6 Al(C2H5)3(g) → RuAl6(s) + CH3C(CH2)CH3(g) + 10 C2H4(g) + 8 C2H6(g) + 3 CO(g)", "electronic energy, and free energy at 200, 300 and 400 °C with each gas at 1 bar, in eV": {"rev-vdW-DF2": [1.87, -7.87, -9.76, -11.6], "r²SCAN+rVV10": [2.29, -7.45, -9.34, -11.18], "optB88-vdW": [2.56, -7.18, -9.07, -10.91], "RPBE": [-0.1, -9.84, -11.73, -13.57]}, "agreement": "The functionals agree on the sign at 300 °C, where they differ by up to 2.66 eV, or 27% of its mean size.", "by_other_methods": {"about": "Enthalpy at 298 K, partly from measurement. The gases and the solid's free atoms are in each method, in Gaussians, with rev-vdW-DF2's vibrations. The atoms condense by their elements' measured enthalpies of sublimation (CRC Handbook, 2000), and a compound forms from its elements in rev-vdW-DF2. It has no spin–orbit coupling, whose lowering of a heavy atom would put deposition further downhill. No rate or simulation uses it. Against the tabulated enthalpies of 12 reductions of gaseous halides and oxides by H₂, the mean absolute error was 0.46 eV (20% of the mean size) in ωB97M-V, 0.55 (23%) in ωB97M(2) and 0.35 (15%) in CCSD(T). So ωB97M-V missed our pass mark (0.5 eV and 15%). On the 26 reactions by which the slabs' methods were checked, the mean absolute error was 0.72 eV (21% of the mean size) in ωB97M-V, 0.85 (25%) in ωB97M(2) and 0.32 (9.4%) in CCSD(T). On the 3 that burn ligands, the mean absolute error was 1.68 eV (2.7% of the mean size) in ωB97M-V, 1.68 (2.7%) in ωB97M(2) and 0.32 (2.1%) in CCSD(T) (on the 1 that gave a value). No scored case had Rh or Ir.", "enthalpy_at_25_°C_eV": {"CCSD(T)": 0.43, "ωB97M-V": 1.02, "ωB97M(2)": 1.63}}}, "doses": [{"dose": "Ru(tmm)(CO)3", "sum": "6 Al(s) + Ru(tmm)(CO)3(g) → RuAl6(s) + tmm* + 3 CO(g)", "steps": [{"step": "Ru(tmm)(CO)3(g) → Ru(tmm)(CO)3*", "rev-vdW-DF2": [-1.53, 0.0, 3.7, 3.7, 3.6], "r²SCAN+rVV10": [-1.53, 0.0, 3.7, 3.7, 3.6], "optB88-vdW": [-1.71, 0.0, 3.7, 3.7, 3.6], "RPBE": [-0.26, 0.0, 1.3, 0.9, 0.7]}, {"step": "Ru(tmm)(CO)3* → Ru(CO)3* + tmm*", "note": "Its top is the highest of several saddles.", "rev-vdW-DF2": [-2.79, 0.27, 10.2, 10.7, 11.0], "r²SCAN+rVV10": [-2.73, 0.34, 9.4, 10.0, 10.5], "optB88-vdW": [-2.75, 0.27, 10.1, 10.6, 11.0], "RPBE": [-2.91, 0.3, 9.8, 10.4, 10.8], "bonds_at_the_saddle": "Ru–C 2.21 Å", "log10_prefactor": 13.0}, {"step": "Ru(CO)3* → Ru(CO)2* + CO*", "rev-vdW-DF2": [0.96, 1.55, -3.7, -0.9, 1.1], "r²SCAN+rVV10": [1.18, 1.76, -6.0, -2.8, -0.6], "optB88-vdW": [0.87, 1.52, -3.4, -0.7, 1.2], "RPBE": [0.83, 1.77, -6.1, -2.9, -0.6], "bonds_at_the_saddle": "Ru–C 3.48 Å", "log10_prefactor": 12.7}, {"step": "Al(s) → Al*", "times": "6", "reaction_energy_eV": {"rev-vdW-DF2": 0.77, "r²SCAN+rVV10": 1.05, "optB88-vdW": 0.68, "RPBE": 0.73}}, {"step": "Ru(CO)2* + tmm* → Ru(tmm)(CO)2*", "rev-vdW-DF2": [0.29, 0.62, 6.4, 7.5, 8.3], "r²SCAN+rVV10": [0.16, 0.49, 7.7, 8.6, 9.2], "optB88-vdW": [0.34, 0.66, 6.0, 7.2, 8.0], "RPBE": [0.54, 0.81, 4.3, 5.8, 6.8], "bonds_at_the_saddle": "Ru–C 2.85 Å", "log10_prefactor": 13.0}, {"step": "Ru(tmm)(CO)2* → Ru(tmm)(CO)* + CO*", "rev-vdW-DF2": [1.07, 1.44, -3.1, -0.4, 1.4], "r²SCAN+rVV10": [1.0, 1.43, -2.9, -0.3, 1.5], "optB88-vdW": [1.14, 1.34, -2.1, 0.4, 2.1], "RPBE": [0.96, 1.56, -4.4, -1.5, 0.5], "bonds_at_the_saddle": "Ru–C 2.77 Å", "log10_prefactor": 12.2}, {"step": "Ru(tmm)(CO)* → Ru(tmm)* + CO*", "rev-vdW-DF2": [1.4, 1.48, -3.1, -0.4, 1.6], "r²SCAN+rVV10": [1.55, 1.55, -3.9, -1.0, 1.1], "optB88-vdW": [1.32, 1.47, -3.0, -0.3, 1.7], "RPBE": [1.22, 1.6, -4.4, -1.4, 0.7], "bonds_at_the_saddle": "Ru–C 2.44 Å", "log10_prefactor": 12.7}, {"step": "Ru(tmm)* → Ru(CH2C(CH)CH2)* + H*", "rev-vdW-DF2": [0.76, 1.69, -4.0, -1.1, 0.9], "r²SCAN+rVV10": [1.13, 1.81, -5.2, -2.1, 0.1], "optB88-vdW": [0.59, 1.74, -4.5, -1.5, 0.6], "RPBE": [0.82, 1.77, -4.8, -1.8, 0.3], "bonds_at_the_saddle": "C–H 1.40 Å", "log10_prefactor": 13.8}, {"step": "Ru(CH2C(CH)CH2)* → Ru* + CH2C(CH)CH2*", "rev-vdW-DF2": [0.09, 0.81, 4.1, 5.6, 6.6], "r²SCAN+rVV10": [0.25, 0.94, 2.7, 4.5, 5.7], "optB88-vdW": [0.0, 0.74, 4.8, 6.2, 7.2], "RPBE": [-0.03, 0.73, 4.9, 6.3, 7.2], "bonds_at_the_saddle": "Ru–C 2.73 Å", "log10_prefactor": 12.7}, {"step": "CH2C(CH)CH2* + H* → tmm*", "rev-vdW-DF2": [-0.74, 0.81, 4.1, 5.6, 6.7], "r²SCAN+rVV10": [-0.96, 0.63, 6.1, 7.3, 8.1], "optB88-vdW": [-0.68, 0.96, 2.6, 4.3, 5.6], "RPBE": [-0.78, 0.9, 3.2, 4.9, 6.0], "bonds_at_the_saddle": "C–H 1.42 Å", "log10_prefactor": 12.8}, {"step": "CO* → CO(g)", "times": "3", "rev-vdW-DF2": [0.86, 0.86, 6.8, 8.2, 9.2], "r²SCAN+rVV10": [0.86, 0.86, 6.7, 8.2, 9.1], "optB88-vdW": [0.88, 0.88, 6.6, 8.0, 9.0], "RPBE": [0.59, 0.59, 9.6, 10.5, 11.1], "log10_prefactor": 15.7}, {"step": "Ru* → Ru(s)", "reaction_energy_eV": {"rev-vdW-DF2": -1.54, "r²SCAN+rVV10": -1.83, "optB88-vdW": -1.37, "RPBE": -1.11}}, {"step": "1/6 Ru(s) + Al* → 1/6 RuAl6(s)", "times": "6", "reaction_energy_eV": {"rev-vdW-DF2": -1.14, "r²SCAN+rVV10": -1.45, "optB88-vdW": -1.07, "RPBE": -1.1}}]}, {"dose": "Al(C2H5)3", "sum": "6 Al(C2H5)3(g) + tmm* → 6 Al(s) + CH3C(CH2)CH3(g) + 10 C2H4(g) + 8 C2H6(g)", "steps": [{"step": "Al(C2H5)3(g) → Al(C2H5)3*", "times": "6", "rev-vdW-DF2": [-1.69, 0.0, 4.9, 4.8, 4.8], "r²SCAN+rVV10": [-1.89, 0.0, 4.9, 4.8, 4.8], "optB88-vdW": [-1.69, 0.0, 4.9, 4.8, 4.8], "RPBE": [-0.3, 0.0, 1.1, 0.7, 0.5]}, {"step": "Al(C2H5)3* → Al(C2H5)2* + C2H5*", "times": "6", "rev-vdW-DF2": [0.29, 0.79, 5.4, 6.8, 7.8], "r²SCAN+rVV10": [0.48, 0.95, 3.7, 5.4, 6.6], "optB88-vdW": [0.25, 0.74, 5.9, 7.2, 8.2], "RPBE": [0.01, 0.7, 6.3, 7.6, 8.5], "bonds_at_the_saddle": "Al–C 3.75 Å", "log10_prefactor": 13.7}, {"step": "Al(C2H5)2* → Al(C2H5)* + C2H5*", "times": "6", "rev-vdW-DF2": [0.24, 0.5, 7.5, 8.4, 9.0], "r²SCAN+rVV10": [0.53, 0.82, 4.1, 5.6, 6.6], "optB88-vdW": [0.23, 0.45, 8.0, 8.8, 9.4], "RPBE": [0.19, 0.63, 6.2, 7.3, 8.1], "bonds_at_the_saddle": "Al–C 3.59 Å", "log10_prefactor": 12.8}, {"step": "Al(C2H5)* → Al* + C2H5*", "times": "6", "rev-vdW-DF2": [-0.23, 0.14, 10.9, 11.1, 11.3], "r²SCAN+rVV10": [-0.06, 0.36, 8.5, 9.2, 9.6], "optB88-vdW": [-0.3, 0.06, 11.7, 11.8, 11.9], "RPBE": [-0.33, 0.2, 10.3, 10.6, 10.9], "bonds_at_the_saddle": "Al–C 3.08 Å", "log10_prefactor": 12.3}, {"step": "C2H5* → C2H4* + H*", "times": "10", "rev-vdW-DF2": [0.47, 1.22, 1.1, 3.2, 4.7], "r²SCAN+rVV10": [0.74, 1.33, 0.0, 2.3, 3.9], "optB88-vdW": [0.39, 1.21, 1.3, 3.4, 4.9], "RPBE": [0.5, 1.26, 0.7, 2.9, 4.4], "bonds_at_the_saddle": "C–H 2.02 Å", "log10_prefactor": 14.0}, {"step": "tmm* + H* → CH3C(CH2)CH2*", "rev-vdW-DF2": [0.06, 1.0, 2.8, 4.6, 5.9], "r²SCAN+rVV10": [-0.15, 0.82, 4.7, 6.2, 7.2], "optB88-vdW": [0.15, 1.14, 1.3, 3.4, 4.9], "RPBE": [0.03, 1.12, 1.5, 3.5, 5.0], "bonds_at_the_saddle": "C–H 1.55 Å", "log10_prefactor": 13.4}, {"step": "CH3C(CH2)CH2* + H* → CH3C(CH2)CH3*", "rev-vdW-DF2": [0.23, 1.31, -0.8, 1.6, 3.3], "r²SCAN+rVV10": [0.25, 1.42, -2.0, 0.6, 2.4], "optB88-vdW": [0.26, 1.33, -1.1, 1.4, 3.1], "RPBE": [0.26, 1.35, -1.3, 1.2, 2.9], "bonds_at_the_saddle": "C–H 1.70 Å", "log10_prefactor": 13.1}, {"step": "CH3C(CH2)CH3* → CH3C(CH2)CH3(g)", "rev-vdW-DF2": [0.82, 0.82, 8.7, 10.2, 11.2], "r²SCAN+rVV10": [0.66, 0.66, 10.5, 11.6, 12.4], "optB88-vdW": [0.92, 0.92, 7.6, 9.3, 10.5], "RPBE": [0.01, 0.01, 13.0, 13.1, 13.1], "log10_prefactor": 17.4}, {"step": "C2H5* + H* → C2H6*", "times": "8", "rev-vdW-DF2": [-0.05, 1.35, -1.5, 1.0, 2.8], "r²SCAN+rVV10": [-0.27, 1.17, 0.5, 2.7, 4.2], "optB88-vdW": [0.04, 1.53, -3.3, -0.5, 1.5], "RPBE": [-0.2, 1.51, -3.1, -0.3, 1.6], "bonds_at_the_saddle": "C–H 1.53 Å", "log10_prefactor": 12.9}, {"step": "C2H4* → C2H4(g)", "times": "10", "rev-vdW-DF2": [0.94, 0.94, 6.8, 8.5, 9.7], "r²SCAN+rVV10": [0.81, 0.81, 8.2, 9.6, 10.6], "optB88-vdW": [1.02, 1.02, 6.0, 7.8, 9.1], "RPBE": [0.5, 0.5, 11.5, 12.4, 12.9], "log10_prefactor": 16.8}, {"step": "C2H6* → C2H6(g)", "times": "8", "rev-vdW-DF2": [0.2, 0.2, 11.9, 12.1, 12.2], "r²SCAN+rVV10": [0.21, 0.21, 11.8, 12.0, 12.1], "optB88-vdW": [0.25, 0.25, 11.4, 11.7, 11.8], "RPBE": [-0.08, 0.0, 13.0, 13.1, 13.1], "log10_prefactor": 13.9}, {"step": "Al* → Al(s)", "times": "6", "reaction_energy_eV": {"rev-vdW-DF2": -0.77, "r²SCAN+rVV10": -1.05, "optB88-vdW": -0.68, "RPBE": -0.73}}]}]}, "competing_reactions": {"fastest_steps_of_each_reactant_and_ligand": {"Ru(tmm)(CO)3*": [{"step": "Ru(tmm)(CO)3* → Ru(CO)3* + tmm*", "values": "as above"}, {"step": "Ru(tmm)(CO)3* → Ru(tmm)(CO)2* + CO*", "note": "Its top is the highest of several saddles.", "rev-vdW-DF2": [-1.54, 0.36, 8.5, 9.1, 9.5], "r²SCAN+rVV10": [-1.4, 0.45, 7.6, 8.4, 8.9], "optB88-vdW": [-1.54, 0.46, 7.5, 8.2, 8.8], "RPBE": [-1.54, 0.76, 4.3, 5.6, 6.6], "bonds_at_the_saddle": "Ru–C 2.58 Å", "log10_prefactor": 12.3}, {"step": "Ru(tmm)(CO)3* → Ru(tmm)(CO)3(g)", "rev-vdW-DF2": [1.53, 1.53, 1.8, 4.6, 6.5], "r²SCAN+rVV10": [1.53, 1.53, 1.8, 4.6, 6.5], "optB88-vdW": [1.71, 1.71, 0.0, 3.1, 5.2], "RPBE": [0.26, 0.26, 13.0, 13.1, 13.1], "log10_prefactor": 18.1}], "Al(C2H5)3*": [{"step": "Al(C2H5)3* → Al(C2H5)2* + C2H5*", "values": "as above"}, {"step": "Al(C2H5)3* → Al(C2H5)3(g)", "rev-vdW-DF2": [1.69, 1.69, 2.0, 5.0, 7.1], "r²SCAN+rVV10": [1.89, 1.89, -0.1, 3.2, 5.6], "optB88-vdW": [1.69, 1.69, 2.0, 5.0, 7.1], "RPBE": [0.3, 0.3, 13.0, 13.1, 13.1], "log10_prefactor": 19.9}], "tmm*": [{"step": "tmm* → CH2C(CH)CH2* + H*", "rev-vdW-DF2": [0.74, 1.56, -2.1, 0.5, 2.4], "r²SCAN+rVV10": [0.96, 1.58, -2.4, 0.3, 2.2], "optB88-vdW": [0.68, 1.64, -3.0, -0.2, 1.8], "RPBE": [0.78, 1.68, -3.4, -0.6, 1.4], "bonds_at_the_saddle": "C–H 1.42 Å", "log10_prefactor": 14.2}], "CO*": [{"step": "CO* → CO(g)", "values": "as above"}, {"step": "CO* → C* + O*", "rev-vdW-DF2": [-0.47, 0.68, 4.5, 5.7, 6.5], "r²SCAN+rVV10": [-0.29, 0.87, 2.5, 4.0, 5.1], "optB88-vdW": [-0.59, 0.61, 5.3, 6.3, 7.0], "RPBE": [-0.27, 1.0, 1.1, 2.9, 4.1], "bonds_at_the_saddle": "C–O 2.13 Å", "log10_prefactor": 11.7}], "C2H5*": [{"step": "C2H5* → C2H4* + H*", "values": "as above"}, {"step": "C2H5* → CH3CH* + H*", "rev-vdW-DF2": [0.83, 1.86, -5.5, -2.3, 0.0], "r²SCAN+rVV10": [1.1, 1.93, -6.2, -2.9, -0.5], "optB88-vdW": [0.76, 1.96, -6.5, -3.2, -0.8], "RPBE": [0.85, 2.0, -6.9, -3.4, -1.0], "bonds_at_the_saddle": "C–H 1.53 Å", "log10_prefactor": 14.1}, {"step": "C2H5* → CH2* + CH3*", "rev-vdW-DF2": [0.43, 2.32, -10.3, -6.1, -3.2], "r²SCAN+rVV10": [0.6, 2.43, -11.5, -7.1, -4.0], "optB88-vdW": [0.34, 2.29, -10.0, -5.8, -2.9], "RPBE": [0.4, 2.38, -11.0, -6.7, -3.6], "bonds_at_the_saddle": "C–C 2.31 Å", "log10_prefactor": 14.3}]}, "the_precursor_alone": {"about": "One dose and purge of the precursor on the clean face at 400 °C, in rev-vdW-DF2's simulation.", "gases_given_off_less_taken_up_per_nm2": {"CO(g)": 3.6, "Ru(tmm)(CO)3(g)": -2.0, "H2(g)": 0.6, "C2H2(g)": 0.041, "CH3C(CH2)CH3(g)": 0.018, "CH3CCH(g)": 0.0053}, "left_on_each_nm2": {"tmm*": 1.2, "Ru(CO)2*": 1.1, "CH2C(C)CH2*": 0.47, "CH2C(CH)CH2*": 0.18}, "one_of_its_routes": "Ru(tmm)(CO)3(g) → Ru(CO)2* + tmm* + CO(g)", "steps": [{"step": "Ru(tmm)(CO)3(g) → Ru(tmm)(CO)3*", "values": "as above"}, {"step": "Ru(tmm)(CO)3* → Ru(CO)3* + tmm*", "values": "as above"}, {"step": "Ru(CO)3* → Ru(CO)2* + CO*", "values": "as above"}, {"step": "CO* → CO(g)", "values": "as above"}]}, "by_thermodynamics": {"about": "Each reactant's most favourable overall reaction by itself or with the film, whatever its rate, among the calculated solids and this network's gases, by rev-vdW-DF2's free energy at 300 °C.", "Ru(tmm)(CO)3": {"reaction": "2 RuAl(s) + Ru(tmm)(CO)3(g) → Al2O3(s) + 3 Ru(s) + 11/2 C(s) + 3/2 CH4(g)", "electronic energy, and free energy at 200, 300 and 400 °C with each gas at 1 bar, in eV": {"rev-vdW-DF2": [-11.11, -10.55, -10.43, -10.3], "r²SCAN+rVV10": [-11.76, -11.2, -11.08, -10.95], "optB88-vdW": [-11.56, -11.0, -10.88, -10.75], "RPBE": [-7.97, -7.41, -7.29, -7.16]}, "agreement": "The functionals agree on the sign at 300 °C, where they differ by up to 3.79 eV, or 38% of its mean size."}, "Al(C2H5)3": {"reaction": "2 RuAl(s) + Al(C2H5)3(g) → Ru2Al3(s) + 9/4 C(s) + 15/4 CH4(g)", "electronic energy, and free energy at 200, 300 and 400 °C with each gas at 1 bar, in eV": {"rev-vdW-DF2": [-3.03, -4.48, -4.75, -5.01], "r²SCAN+rVV10": [-3.25, -4.7, -4.97, -5.23], "optB88-vdW": [-2.88, -4.33, -4.6, -4.86], "RPBE": [-2.92, -4.37, -4.64, -4.9]}, "agreement": "The functionals agree on the sign at 300 °C, where they differ by up to 0.37 eV, or 8% of its mean size."}}, "decomposition_in_the_gas": {"method": "Single points in Gaussian bases in our DFT code, on PBE0-D3(BJ) structures, for the single steps that a search with the learned potential OrbMol-v2 found likeliest. Saddles have transition-state theory's rates, and bonds that break without one a ceiling, from rejoining at every collision. The rates are for 10 Pa of the vapour in 100 Pa of N2, and are forward ones alone, so less is lost where the products rejoin. Surfaces, chains and routes of several steps aren't counted, and can be far faster. Against 5 measured rates of silanes' and aluminium alkyls' eliminations at high pressure, the rates were off by a mean factor of 18.1 in ωB97M-V, 19.8 in PBE0-D3(BJ) and 86.0 in r²SCAN-D4. As free-energy barriers, in ωB97M-V, 8 differences between them of over 0.2 eV (0.68 on average) were 29% off, and 100% had the right sign. So ωB97M-V missed our pass mark (tenfold, with differences under 50% off and 85% right in sign). No transition metal's rate was checked, nor the slowing at low pressure. These rates aren't in the simulation.", "Ru(tmm)(CO)3": {"fastest_at_400_°C": "Ru(tmm)(CO)3 → Ru(tmm)(CO)2 + CO", "log10 of a ceiling on the calculated channels' forward rate per second at 200, 300 and 400 °C": {"ωB97M-V": [-0.9, 2.5, 4.6], "PBE0-D3(BJ)": [-3.2, 0.6, 3.2], "r²SCAN-D4": [-3.7, 0.2, 2.9], "ωB97M(2)": [-2.6, 1.1, 3.6], "CCSD(T)": [-1.5, 2.0, 4.3]}}, "Al(C2H5)3": {"fastest_at_400_°C": "Al(C2H5)3 → AlH(C2H5)2 + C2H4", "log10 of the calculated channels' forward rate per second at 200, 300 and 400 °C": {"ωB97M-V": [-1.5, 1.0, 2.8], "PBE0-D3(BJ)": [-0.8, 1.6, 3.3], "r²SCAN-D4": [0.5, 2.6, 4.2], "ωB97M(2)": [-2.0, 0.6, 2.4], "CCSD(T)": [-1.8, 0.8, 2.6]}}}}, "simulated_growth": {"about": "Simulated every 25 °C. Growth is the metal's atoms a nm² in the last cycle, and counts from 0.15. It's unlimited, as in chemical vapour deposition, if it's over 30 or if a dose of the precursor by itself still deposits over a quarter as much after 200 to 1,900 s of it, on the shared steps, which lack any traps or routes that this cycle's add. That deposit may then still be changing, by tenfold or more. What one reactant deposits otherwise is named at about that share, and etching is a net loss of the metal. Such rates assume an endless supply of gas. Self-limited growth needn't be saturated, since the cycle may clear the residues that stop a reactant by itself. A window is where growth is self-limited, the metal's share of the deposit is within 9 at.% of the film's, the precursor doesn't go on depositing with its residues, and no foreign solid is named. One is named only if it's favoured at the end of every dose (in unlimited growth, of the precursor's), among the elements and the incomplete set of compounds, nearly all binary, that were calculated. The face also has to hold over one atom a nm² of each of its foreign elements, even if only in whole ligands, so a solid may be favoured within a window too. Of several, the one that gains most for each of its atoms is named, though another may be more stable. All four functionals put every checked deposition from a halide, a carbonyl or RuO4 too far uphill, by about half of its enthalpy's mean size, so a lack of growth, or etching, may be false even where they agree.", "doubt": "Any metal from the precursor by itself grows at this compound face's rates, though it would soon cover the face, so such growth may be false. The precursor's carbon has no sink in the model's main runs, so any that stays shuts the face, and limits the growth by assumption. A lack of deposition by the precursor alone, or a window's upper end, is therefore no sign that it's stable. In the other limit, if its carbon can also become graphite with no barrier, which may be too easy, the precursor alone first goes on depositing at 400 °C in rev-vdW-DF2. Only bare C atoms and chains become graphite, so any other fragments can jam the face, and delay that by over 100 K.", "rev-vdW-DF2": {"outcomes": {"50 to 100 °C": "no growth of RuAl, with solid C favoured", "125 to 200 °C": "no growth of RuAl, with solid C favoured; the co-reactant by itself, from the clean face, goes on depositing its own metal", "225 to 250 °C": "no growth of RuAl, with solid Al2O3 favoured; the co-reactant by itself, from the clean face, goes on depositing its own metal", "275 to 350 °C": "the cycles deposit an excess of the co-reactant's metal, with solid Al2O3 favoured; the co-reactant by itself, from the clean face, goes on depositing its own metal", "375 to 650 °C": "unlimited growth, off the film's composition, with solid C favoured; the co-reactant by itself, from the clean face, goes on depositing its own metal"}, "°C": [100, 150, 200, 250, 300, 350, 400], "Ru in a cycle": [0, 0, 0, 0.014, 0.016, 0.05, 0.79], "Al in a cycle": [0, 0, 0.039, 0.088, 56, 2600, 180000], "Ru from the precursor alone, with no sink for its carbon": [0, 0, 0, 0, 0.0059, 0.022, 0.25], "Ru from the precursor alone, if its residues can form solids, and its carbon graphite, with no barrier": [0, 0, 0, 0, 0.0059, 0.023, 0.21], "atoms from Al(C2H5)3 alone, in one dose after a long exposure of the clean face": [0.11, 6.7, 140, 2000, 17000, 110000, 520000], "C left in broken ligands by its first dose": [0, 0.0054, 0.028, 0.059, 0.18, 0.76, 2.7], "at_250_°C_where_the_cycles_give_no_growth": {"left_on_each_nm2": {"Al*": 7.8, "Ru(CO)2*": 2.0, "Ru(tmm)*": 0.83, "tmm*": 0.5}, "most_limiting_step": "Ru(tmm)* → Ru* + tmm*, in the dose and purge of Al(C2H5)3. Its barrier on the bare face is 1.64 eV. Made ten times faster both ways, it raises the growth a few cycles later from 0.014 to 0.045, the most of 15 tried that pile up no residue. Over the last 20 of 200 more cycles the mean growth is 0.024 with that haste, and 0.014 without. It makes a bare adatom, which real growth may not need."}}, "r²SCAN+rVV10": {"outcomes": {"50 to 125 °C": "no growth of RuAl, with solid C favoured", "150 to 250 °C": "no growth of RuAl, with solid C favoured; the co-reactant by itself, from the clean face, goes on depositing its own metal", "275 to 300 °C": "no growth of RuAl, with solid Al2O3 favoured; the co-reactant by itself, from the clean face, goes on depositing its own metal", "325 °C": "no growth of RuAl, with solid C favoured; the co-reactant by itself, from the clean face, goes on depositing its own metal", "350 to 425 °C": "the cycles deposit an excess of the co-reactant's metal, off the film's composition, with solid Al2O3 favoured; the co-reactant by itself, from the clean face, goes on depositing its own metal", "450 to 650 °C": "unlimited growth, off the film's composition, with solid C favoured; the co-reactant by itself, from the clean face, goes on depositing its own metal"}, "°C": [100, 150, 200, 250, 300, 350, 400], "Ru in a cycle": [0, 0, 0, 0, 0.0068, 0.41, 1.4], "Al in a cycle": [0, 0, 0, 0.01, 0.22, 1600, 44000], "Ru from the precursor alone, with no sink for its carbon": [0, 0, 0, 0, 0, 0.021, 0.085], "Ru from the precursor alone, if its residues can form solids, and its carbon graphite, with no barrier": [0, 0, 0, 0, 0, 0.021, 0.061], "atoms from Al(C2H5)3 alone, in one dose after a long exposure of the clean face": [0, 0.42, 12, 190, 2000, 15000, 86000], "still_changing_in_the_last_cycle": "275 to 325 °C", "C left in broken ligands by its first dose": [0, 0, 0.011, 0.023, 0.052, 0.19, 0.83], "at_325_°C_where_the_cycles_give_no_growth": {"left_on_each_nm2": {"Al*": 6.1, "Ru(tmm)*": 1.8, "tmm*": 1.1, "Ru(CO)3*": 0.17}, "most_limiting_step": "Ru(tmm)* → Ru* + tmm*, in the dose and purge of Al(C2H5)3. Its barrier on the bare face is 1.86 eV. Made ten times faster both ways, it raises the growth a few cycles later from 0.029 to 0.098, the most of 15 tried that pile up no residue. Over the last 20 of 200 more cycles the mean growth is 0.05 with that haste, and 0.029 without. It makes a bare adatom, which real growth may not need."}}, "optB88-vdW": {"outcomes": {"50 to 100 °C": "no growth of RuAl, with solid C favoured", "125 to 200 °C": "no growth of RuAl, with solid C favoured; the co-reactant by itself, from the clean face, goes on depositing its own metal", "225 to 275 °C": "no growth of RuAl, with solid Al2O3 favoured; the co-reactant by itself, from the clean face, goes on depositing its own metal", "300 to 325 °C": "the cycles deposit an excess of the co-reactant's metal, with solid Al2O3 favoured; the co-reactant by itself, from the clean face, goes on depositing its own metal", "350 to 400 °C": "the cycles deposit an excess of the co-reactant's metal, off the film's composition, with solid Al2O3 favoured; the co-reactant by itself, from the clean face, goes on depositing its own metal", "425 °C": "the cycles deposit an excess of the co-reactant's metal, off the film's composition, with solid Al4C3 favoured; the co-reactant by itself, from the clean face, goes on depositing its own metal", "450 to 475 °C": "unlimited growth, off the film's composition, with solid C favoured; a dose converts or removes nearly all of the main solid within reach, so the amounts may depend on that assumed depth; the co-reactant by itself, from the clean face, goes on depositing its own metal", "500 to 650 °C": "unlimited growth, off the film's composition, with solid C favoured; the co-reactant by itself, from the clean face, goes on depositing its own metal"}, "°C": [100, 150, 200, 250, 300, 350, 400], "Ru in a cycle": [0, 0, 0, 0, 0.026, 0.3, 2.2], "Al in a cycle": [0, 0, 0.013, 0.082, 22, 14000, 290000], "Ru from the precursor alone, with no sink for its carbon": [0, 0, 0, 0.029, 0, 0.012, 0.076], "Ru from the precursor alone, if its residues can form solids, and its carbon graphite, with no barrier": [0, 0, 0, 0.029, 0, 0.013, 0.098], "atoms from Al(C2H5)3 alone, in one dose after a long exposure of the clean face": [0.016, 2.9, 68, 1000, 9800, 66000, 350000], "still_changing_in_the_last_cycle": "250 to 275 °C", "C left in broken ligands by its first dose": [0, 0, 0.036, 0.091, 0.2, 0.6, 2.3], "at_275_°C_where_the_cycles_give_no_growth": {"left_on_each_nm2": {"Al*": 8.8, "Ru(CO)2*": 3.6, "O*": 0.66, "H*": 0.42}, "most_limiting_step": "Ru(tmm)(CO)2* → Ru(tmm)(CO)* + CO*, in the dose and purge of Ru(tmm)(CO)3. Its barrier on the bare face is 1.34 eV. Made ten times faster both ways, it raises the growth a few cycles later from 0.0047 to 0.08, the most of 17 tried that pile up no residue. Over the last 20 of 200 more cycles the mean growth is 0.28 with that haste, and 0.0047 without."}}, "RPBE": {"outcomes": {"50 to 500 °C": "no growth of RuAl, with solid C favoured", "525 to 575 °C": "unlimited growth, off the film's composition, with solid C favoured", "600 to 650 °C": "unlimited growth, off the film's composition"}, "°C": [100, 150, 200, 250, 300, 350, 400], "Ru in a cycle": [0, 0, 0, 0, 0, 0, 0], "Al in a cycle": [0, 0, 0, 0, 0, 0, 0.0092], "Ru from the precursor alone, with no sink for its carbon": [0, 0, 0, 0, 0, 0, 0], "Ru from the precursor alone, if its residues can form solids, and its carbon graphite, with no barrier": [0, 0, 0, 0, 0, 0, 0], "C left in broken ligands by its first dose": [0, 0, 0, 0.013, 0.026, 0.07, 0.26], "at_400_°C_where_the_cycles_give_no_growth": {"left_on_each_nm2": {"Ru(CO)2*": 2.2, "CHCC*": 0.45, "Ru(CO)*": 0.1}, "most_limiting_step": "Ru(CO)2* → Ru(CO)* + CO*, in the dose and purge of Al(C2H5)3. Its barrier on the bare face is 2.21 eV. Made ten times faster both ways, it raises the growth a few cycles later from 0.0021 to 0.0057, the most of 1 tried that pile up no residue. Over the last 20 of 200 more cycles the mean growth is 0.02 with that haste, and 0.0099 without."}}, "rev-vdW-DF2, if every adsorbate crowds every other": {"50 to 100 °C": "no growth of RuAl, with solid C favoured", "125 to 375 °C": "no growth of RuAl, with solid C favoured; the co-reactant by itself, from the clean face, goes on depositing its own metal", "400 to 425 °C": "the cycles deposit an excess of the co-reactant's metal, off the film's composition, with solid Al2O3 favoured; the co-reactant by itself, from the clean face, goes on depositing its own metal", "450 to 650 °C": "unlimited growth, off the film's composition, with solid C favoured; the co-reactant by itself, from the clean face, goes on depositing its own metal"}}, "one_simulated_cycle": {"about": "Cycle 41 of rev-vdW-DF2's simulation at 375 °C, on each nm². Only the largest amounts are given.", "doses": [{"dose": "Ru(tmm)(CO)3", "gases_given_off_less_taken_up": {"CO(g)": 0.72, "Ru(tmm)(CO)3(g)": -0.26, "H2(g)": 0.091}, "left_after_its_purge": {"Al*": 8.4, "Ru(CO)2*": 3.3, "tmm*": 0.15, "CH2C(C)CH2*": 0.079}, "change_in_solids": {"Al(s)": -1.1, "RuAl6(s)": 0.14, "Ru4Al13(s)": 0.027}}, {"dose": "Al(C2H5)3", "gases_given_off_less_taken_up": {"C2H4(g)": 94000, "H2(g)": 47000, "Al(C2H5)3(g)": -32000, "C2H6(g)": 710, "CH3C(CH2)CH3(g)": 0.25, "CO(g)": 0.043}, "left_after_its_purge": {"Al*": 8.5, "Ru(CO)2*": 3.3}, "change_in_solids": {"Al(s)": 32000}}]}, "simulated_window_up_to_400_°C": {"rev-vdW-DF2": "none", "r²SCAN+rVV10": "none", "optB88-vdW": "none", "RPBE": "none", "agreement": "No functional has one.", "rev-vdW-DF2, if every adsorbate crowds every other": "none"}}